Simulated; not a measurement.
{"formula": "Sc2Pd9In", "space_group": "P4/mmm", "property": "Bader charges", "method": {"name": "r²SCAN, with Bader's analysis of the density", "program": "our DFT code", "known_error": "In our tests on over 100 crystals, our DFT code's and VASP's mean charges of an element differed by 0.01 e in the median, and by about 0.3 e at most, in perchlorates, where our DFT code's match a calculation with all the electrons."}, "notes": ["Sites are numbered by element in the order of the structure's list, and are given only where an element's atoms differ by 0.05 e or more.", "A Bader charge is not an oxidation state: in a salt it's usually smaller, and in an alloy it also counts how the atoms share the space.", "Our own script averages the atoms' charges, and gives any maximum of the density on a bond between two like atoms of a non-metal or metalloid to those atoms.", "Electrons between the atoms, as in an electride, count as an atom's unless the density has a maximum there."], "values": {"mean_charges_e": {"Sc": 1.66, "Pd": -0.46, "In": 0.83}, "charges_of_unlike_sites_e": {"Pd1": -0.31, "Pd2": -0.54, "Pd3": -0.53, "Pd4": -0.43}, "mean_basin_volumes_Å3": {"Sc": 9.9, "Pd": 17.2, "In": 14.7}}, "structure": {"cell": {"a": 3.981, "c": 11.961}, "sites": [["Sc", "2g", 0, 0, 0.333], ["Pd", "1c", 0.5, 0.5, 0], ["Pd", "2e", 0, 0.5, 0.5], ["Pd", "2h", 0.5, 0.5, 0.3351], ["Pd", "4i", 0, 0.5, 0.1692], ["In", "1a", 0, 0, 0]], "relaxed_in": "r²SCAN", "starting_structure": "a calculated one from the Alexandria database"}, "ground_state": {"method": "r²SCAN", "program": "our DFT code", "energy_above_hull_meV_per_atom": 3, "magnetic_order": "none"}, "run_times": {"this_property": ["Our DFT code, r²SCAN single point with Bader charges (12 atoms, 486 k-points): 23 s on 4 vCPUs (AMD EPYC)."]}}